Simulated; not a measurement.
{"formula": "RhAsO4", "space_group": "I4_1md", "property": "surface energy and band edges", "of": {"face": "(1 1 0)", "termination": "2 O, with RhAs at 0.85 Å beneath it as cut"}, "method": {"name": "r²SCAN on a slab, with HSE06 for the band edges that are marked so", "program": "dft", "known_error": "In our tests on ten faces, ionisation energies were on average 0.4 eV off in HSE06 and 0.8 in r²SCAN, and up to 1.1 and 1.7 too low (MgO), and seven faces' affinities 0.3 and 0.4 eV off on average, and up to 0.9 and 1.2; the surface energy is untested."}, "notes": ["The cut breaks 7.5 As–O (1.97 Å) and 7.5 Rh–O (1.98 Å) bonds per nm², for the two new faces together.", "The slab is bare and stoichiometric. A learned potential (PET-OMat) chose its cut and starting positions, from which r²SCAN relaxed it, with its middle held. A reconstruction may have been missed."], "caution": "Some of these results are doubtful; see the notes after them.", "structure": {"cell": {"a": 6.349, "c": 5.949}, "sites": [["Rh", "4a", 0, 0, 0], ["As", "4a", 0, 0, 0.4879], ["O", "8b", 0, 0.1876, 0.2619], ["O", "8b", 0, 0.1899, 0.7242]], "relaxed_in": "r²SCAN", "starting_structure": "a calculated one from the Materials Project", "slab": {"atoms": 60, "thickness_A": 22.4, "surface_cell": {"a": 5.38, "b": 5.39, "gamma": 112.9}}}, "values": {"surface_energy_J_per_m2": 1.09, "ionisation_energy_eV": 6.44, "electron_affinity_eV": 6.19, "ionisation_energy_hse06_eV": 7.46, "electron_affinity_hse06_eV": 5.96, "gap_at_face_eV": 0.25, "tensile_surface_stress_averaged_over_directions_N_per_m": 2.2, "outer_atoms_move_out_from_slab_middle_A": {"O": {"least": -0.04, "greatest": 0.07}}}, "ground_state": {"method": "r²SCAN", "program": "dft", "energy_above_hull_meV_per_atom": 0, "magnetic_order": "none"}, "notes_on_the_results": {"notes": ["The band edges in HSE06 rest on its gap for the crystal, of 1.50 eV. In our tests on eight semiconductors of Ru or Ir, HSE06's gaps were 0.3 eV wider than measured on average, and r²SCAN's were the nearer in six.", "The surface stress isn't converged with thickness: a thinner slab gives 2.7 N/m.", "The remaining notes are on the crystal's structure and ground state.", "In r²SCAN, a gap as narrow as this crystal's is often half the real one, or less."]}, "run_times": {"this_property": ["The learned potential PET-OMat, first guess at the structure, which DFT may not use (12 atoms): 10 s on 4 vCPUs (Intel Xeon).", "The learned potential PET-OMat, screening and relaxations of candidate slabs, 3 runs (at most 128 atoms): from 53 s (1 face) to 4.7 min (13 faces) on 16 vCPUs (Intel Xeon), summing to 7.2 min.", "r²SCAN relaxation in a fixed cell, 11 runs (cell with vacuum): from 23 s (36 atoms, 25 k-points, 6 steps) to 5.4 min (120 atoms, 28 k-points, 8 steps) on 16 vCPUs, summing to 18 min.", "r²SCAN single point, 17 runs: from 13 s (48 atoms, 16 k-points, cell with vacuum) to 6.6 min (120 atoms, 66 k-points, cell with vacuum) on 16 vCPUs (AMD EPYC), summing to 29 min.", "r²SCAN single point, 5 runs: from 16 s (12 atoms, 288 k-points) to 42 s (24 atoms, 144 k-points) on 4 vCPUs, summing to 2.2 min.", "r²SCAN single point with band energies, 2 runs (cell with vacuum): 2.2 min (60 atoms, 36 k-points, bands at 38 k-points) and 2.5 min (72 atoms, 90 k-points, bands at 22 k-points) on 16 vCPUs.", "r²SCAN single point with band energies, 2 runs (12 atoms, bands at 1 k-point): 7 s (5×5×5 k-mesh) and 9 s (192 k-points) on 4 vCPUs (AMD EPYC).", "HSE06 single point with band energies (12 atoms, 5×5×5 k-mesh, bands at 3 k-points): 26 s on 16 vCPUs (AMD EPYC).", "HSE06 single point, 4 runs (cell with vacuum): from 46 s (36 atoms, 9 k-points) to 4.8 min (48 atoms, 16 k-points) on 16 vCPUs, summing to 12 min.", "Together these used 19 vCPU-hours.", "These runs were for 4 cuts of its faces together."]}}